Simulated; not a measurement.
{"formula": "Ba2Pt2Au", "space_group": "Immm", "property": "plasma frequency and Fermi velocity", "method": {"name": "r²SCAN", "program": "The DFT code and BoltzTraP2 26.3.1", "known_error": "In our tests on 28 metals, its plasma frequencies missed the measured ones by 13% in the median and were mostly too high, most of all in the magnets Fe and FeSn, at 1.7 and 2.6 times the measured."}, "notes": ["BoltzTraP2 interpolated the bands from 258 irreducible k-points. The sums over the Fermi surface are at 300 K, without spin–orbit coupling. The plasma frequency is Drude's, unscreened. All electrons are taken to have one mean free path λ, which isn't calculated. Correlations that make electrons heavier are left out."], "values": {"plasma_frequency_eV": 3.34, "rms_fermi_velocity_1e5_m_per_s": 5.95, "resistivity_times_mean_free_path_1e-16_ohm_m2": 28.7, "lowest_plasma_frequency_eV": 2.0, "highest_plasma_frequency_eV": 4.25, "resistivity_times_mean_free_path_along_best_axis_1e-16_ohm_m2": 22.0, "resistivity_times_mean_free_path_along_worst_axis_1e-16_ohm_m2": 65.2}, "structure": {"cell": {"a": 4.873, "b": 5.69, "c": 9.432}, "sites": [["Ba", "4i", 0, 0, 0.3063], ["Pt", "4g", 0, 0.2534, 0], ["Au", "2b", 0, 0.5, 0.5]], "relaxed_in": "r²SCAN", "starting_structure": "a calculated one from the Alexandria database"}, "ground_state": {"method": "r²SCAN", "program": "dft", "energy_above_hull_meV_per_atom": 49, "magnetic_order": "none"}, "notes_on_the_results": {"notes": ["The plasma frequency is 4.25 eV along b, 3.38 along a and 2.00 along c, with a root mean square of 3.34. On their own k-mesh, these sums have 0.32 states per eV and atom at the Fermi level.", "The resistivity times λ is 22.0 × 10⁻¹⁶ Ω m² along b, 22.8 along a and 65.2 along c, with a harmonic mean of 28.7."]}, "run_times": {"this_property": ["r²SCAN single point with band energies, 2 runs (5 atoms, 384 k-points): 24 s (bands at 110 k-points) and 30 s (bands at 258 k-points) on 4 vCPUs (AMD EPYC).", "r²SCAN single point with band energies (5 atoms, 384 k-points, bands at 320 k-points): 10 s on 16 vCPUs (AMD EPYC).", "BoltzTraP2, band interpolation and Boltzmann transport, 2 runs (5 atoms, 3 bands): 4 s (110 irreducible k-points) and 4 s (258 irreducible k-points) on 4 vCPUs (AMD EPYC).", "Together these used 6.8 vCPU-minutes."]}}